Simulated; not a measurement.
{"formula": "BaSr2LaRh", "space_group": "P4/mmm", "property": "plasma frequency and Fermi velocity", "method": {"name": "r²SCAN", "program": "The DFT code and BoltzTraP2 26.3.1", "known_error": "In our tests on 28 metals, its plasma frequencies missed the measured ones by 13% in the median and were mostly too high, most of all in the magnets Fe and FeSn, at 1.7 and 2.6 times the measured."}, "notes": ["BoltzTraP2 interpolated the bands from 252 irreducible k-points. The sums over the Fermi surface are at 300 K, without spin–orbit coupling. The plasma frequency is Drude's, unscreened. All electrons are taken to have one mean free path λ, which isn't calculated. Correlations that make electrons heavier are left out.", "These are the figures of the magnetic order that is given, and can change much with that order."], "caution": "The crystal's structure or ground state is in some doubt; see the notes after the results.", "values": {"plasma_frequency_eV": 2.14, "rms_fermi_velocity_1e5_m_per_s": 3.08, "resistivity_times_mean_free_path_1e-16_ohm_m2": 35.6, "lowest_plasma_frequency_eV": 2.1, "highest_plasma_frequency_eV": 2.22, "resistivity_times_mean_free_path_along_best_axis_1e-16_ohm_m2": 31.7, "resistivity_times_mean_free_path_along_worst_axis_1e-16_ohm_m2": 37.9, "spin_polarisation_of_current_percent": -41}, "structure": {"cell": {"a": 6.257, "c": 5.452}, "sites": [["Ba", "1a", 0, 0, 0], ["Sr", "2e", 0, 0.5, 0.5], ["La", "1c", 0.5, 0.5, 0], ["Rh", "1d", 0.5, 0.5, 0.5]], "relaxed_in": "r²SCAN", "starting_structure": "a calculated one from the Alexandria database"}, "ground_state": {"method": "r²SCAN", "program": "dft", "energy_above_hull_meV_per_atom": 109, "magnetic_order": "ferromagnetic"}, "notes_on_the_results": {"notes": ["The plasma frequency is 2.10 eV in the ab plane and 2.22 along c, with a root mean square of 2.14.", "The resistivity times λ is 37.9 × 10⁻¹⁶ Ω m² in the ab plane and 31.7 along c, with a harmonic mean of 35.6.", "The mean plasma frequency is 1.17 eV for the majority spin and 1.79 eV for the minority spin, which add in squares. In these sums the two spins have 0.34 and 0.45 states per eV and atom, with root-mean-square velocities of 2.56 and 3.42 × 10⁵ m/s. With one relaxation time, the current's spin polarisation is 41%, in favour of the minority spin.", "The remaining notes are on the crystal's structure and ground state.", "DFT often gives a metal weak moments that the real one lacks, so this one's may not be real."]}, "run_times": {"this_property": ["r²SCAN single point with band energies (5 atoms, 384 k-points, bands at 48 k-points, spin-polarised): 38 s on 4 vCPUs (AMD EPYC).", "r²SCAN single point with band energies, 4 runs (5 atoms, 384 k-points, spin-polarised): from 17 s to 32 s (both of those: bands at 320 k-points) on 16 vCPUs, summing to 94 s.", "BoltzTraP2, band interpolation and Boltzmann transport, 3 runs (5 atoms): from 3 s (9 bands, 48 irreducible k-points) to 4 s (10 bands, 252 irreducible k-points) on 4 vCPUs (AMD EPYC), summing to 11 s.", "Together these used 28 vCPU-minutes."]}}